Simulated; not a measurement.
{"formula": "Nb2O5", "space_group": "I4/mmm", "property": "spin–orbit splittings at the band edges", "method": {"name": "r²SCAN with spin–orbit coupling", "program": "dft", "known_error": "In our tests on 11 semiconductors with no atom heavier than tellurium, r²SCAN's split-off energies were typically 5% under the measured ones (in Carrier and Wei, arXiv:cond-mat/0403409), while its gaps are usually too narrow, and its spin splittings have had only one test against measurement (Sakano et al., arXiv:1205.3005)."}, "notes": ["The bands, and so the gap, were made self-consistent with spin–orbit coupling, with no atom moved.", "The crystal has an inversion, which with time reversal keeps every level twofold, so no band's spins are split.", "Coordinates of k are in the reciprocal axes of the conventional cell.", "The remaining notes are on the crystal's structure and ground state.", "A real form can lie above another if it is made at high pressure or temperature. DFT can also misrank two forms, as r²SCAN puts rutile above anatase, and hcp Co above bcc.", "The gap in r²SCAN is typically 20 to 30% too narrow, by our tests."], "caution": "The crystal's structure or ground state is in some doubt; see the notes after the results.", "structure": {"cell": {"a": 20.461, "c": 3.801}, "sites": [["Nb", "8i", 0.1313, 0, 0], ["Nb", "8i", 0.4003, 0, 0], ["Nb", "16l", 0.1351, 0.2661, 0], ["O", "8h", 0.0697, 0.0697, 0], ["O", "8h", 0.2062, 0.2062, 0], ["O", "8j", 0.0665, 0.5, 0], ["O", "8j", 0.3553, 0.5, 0], ["O", "16l", 0.0693, 0.2098, 0], ["O", "16l", 0.0686, 0.3474, 0], ["O", "16l", 0.2104, 0.3514, 0]], "relaxed_in": "r²SCAN", "starting_structure": "a calculated one from the Materials Project"}, "values": {"r²SCAN_gap_without_the_coupling_eV": 1.99, "r²SCAN_gap_with_the_coupling_eV": 1.99, "valence_top_at": "zone-boundary point k = (0.5, 0, 0.5)", "conduction_bottom_at": "Γ", "valence_spin_splitting_meV": 0, "valence_spin_splitting_coefficient_α_eV_Å": 0, "conduction_spin_splitting_meV": 0, "conduction_spin_splitting_coefficient_α_eV_Å": 0}, "measured": ["Measured on Nb2O5 (phase not stated): band gap 3.4 eV (n-type).", "Measured on Nb2O5 (amorphous): band gap 3.4 eV.", "Measured on Nb2O5 (phase not stated): band gap 3.4 eV (approximate)."], "ground_state": {"method": "r²SCAN", "program": "dft", "energy_above_hull_meV_per_atom": 16, "magnetic_order": "none"}, "notes_on_the_results": {"notes": ["Without the coupling, neither edge is a threefold level that lies clear of the other bands, so no split-off energy is given.", "The remaining notes are on the crystal's structure and ground state.", "The crystal lies 16 meV per atom above another structure of this formula, a measured one (COD 1528678) in space group C2/c."]}, "run_times": {"this_property": ["r²SCAN+SOC single point with band energies (56 atoms, 12 k-points, with a search for the band edges): 41 min on 16 vCPUs (AMD EPYC)."]}}